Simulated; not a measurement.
{"formula": "Ni2MnGa", "space_group": "Fm-3m", "property": "relaxed structure and ground state", "method": {"name": "vdW-DF2", "program": "VASP 6.6.1", "in_general": "The crystal is relaxed with density functional theory in VASP, a plane-wave PAW code, using vdW-DF2, a nonlocal van der Waals functional, with spin. DFT starts from a learned potential's guess (PET-MAD or PET-OMat) where that lies near the starting structure, and from the starting structure too where the guess goes far. A few collinear magnetic orders are tried wherever a moment survives, and the relaxation keeps the starting symmetry unless such an order lowers it. All this is at 0 K, for perfectly ordered crystals, without zero-point energy, spin–orbit coupling or a Hubbard U. VASP gives the energies, forces and stresses, and our own optimiser moves the atoms and the cell, with the stress corrected for the finite cutoff.", "caveats": ["This functional's exchange is a GGA's, which makes a magnetic insulator's gap far too narrow, or closes it. In our test rev-vdW-DF2 gave NiCl₂ 1.0 eV, where HSE06 gave 4.2."]}, "notes": ["This functional's exchange is a GGA's, which makes a magnetic insulator's gap far too narrow, or closes it. In our test rev-vdW-DF2 gave NiCl₂ 1.0 eV, where HSE06 gave 4.2."], "structure": {"cell": {"a": 5.954}, "sites": [["Ni", "8c", 0.25, 0.25, 0.25], ["Mn", "4a", 0, 0, 0], ["Ga", "4b", 0.5, 0.5, 0.5]], "relaxed_in": "vdW-DF2", "starting_structure": "a calculated one from the Materials Project", "before_relaxation": {"space_group": "Fm-3m", "cell": {"a": 5.768}, "sites": [["Ni", "8c", 0.25, 0.25, 0.25], ["Mn", "4a", 0, 0, 0], ["Ga", "4b", 0.5, 0.5, 0.5]]}}, "values": {"volume_Å3_per_atom": 13.19, "density_g_per_cm3": 7.62, "formation_energy_eV_per_atom": -0.167, "band_gap_eV": 0.0, "magnetic_order": "ferromagnetic", "net_spin_moment_μB_per_formula_unit": 4.11, "largest_atomic_spin_moment_μB": 3.39}, "notes_on_the_results": {"notes": ["Relaxed Ni₂MnGa: space group Fm-3m, 4 atoms in the primitive cell, 13.19 Å³ per atom, 7.62 g/cm³", "Neighbours: Ni has 4 Ga at 2.58 Å, 4 Mn at 2.58 Å and 6 Ni at 2.98 Å. Mn has 8 Ni at 2.58 Å and 6 Ga at 2.98 Å. Ga has 8 Ni at 2.58 Å and 6 Mn at 2.98 Å.", "Formation energy: −0.167 eV per atom, from ferromagnetic fcc Ni (space group Fm-3m), antiferromagnetic γ-Mn (space group I4/mmm, not its usual form) and α-Ga (space group Cmce).", "Magnetism: ferromagnetic, with a net moment of 4.11 μB per formula unit (μ₀M = 0.907 T). The moments within atomic spheres, whose radii are about 0.4 of each atom's shortest bond and so grow with it, are Ni 0.35, Mn 3.39, Ga −0.03 μB.", "This is the lowest state found from six collinear starts. On the structure relaxed from parallel spins, rougher runs with fewer k-points give the states these energies in meV per Mn, by the share of Mn–Mn pairs that are opposed: parallel, 0; 1/4 at 4.21 Å and half at 5.95 Å, +39; 2/3 at 4.21 Å and 1/3 at 5.95 Å, +45; half at 4.21 Å and all at 5.95 Å, +52. With each relaxed and with the full k-points, the best other state of short period lies 56 meV per Mn higher. An order that turns over less often, as with two layers up and two down, or unevenly, as with one spin in four, lies closer to parallel spins, at +39 meV per Mn in the rougher runs, but isn't counted as the best other state. At least one more order whose period is longer than the shortest in its direction lies closer too, and isn't counted either. The list leaves out further states, from +58 up.", "Band gap (vdW-DF2): none, so it is a metal. The density of states at the Fermi level, averaged over about 0.1 eV, is 0.70 per eV per atom. Its spin polarisation is 30%, in favour of the minority spin."]}, "run_times": {"this_calculation": ["VASP, vdW-DF2 single point, 7 runs (spin-polarised): from 20 s (4 atoms, 5×5×5 k-mesh, light settings) to 4.5 min (8 atoms, 500 k-points) on 16 vCPUs, summing to 9.1 min.", "VASP, vdW-DF2 single point, 2 runs (16 atoms, 128 k-points, spin-polarised, light settings): 2.5 to 2.9 min each on 32 vCPUs.", "The learned potential PET-OMat, finite-difference Hessian to precondition DFT's relaxation, 3 runs: from 9 s (8 atoms) to 12 s (4 atoms) on 4 vCPUs (AMD EPYC), summing to 31 s.", "VASP, vdW-DF2 relaxation, 3 runs (spin-polarised, 3 steps): from 2.1 min (4 atoms, 7×7×7 k-mesh) to 10 min (8 atoms, 500 k-points) on 16 vCPUs, summing to 16 min.", "VASP, vdW-DF2 single point with band energies (4 atoms, 13×13×13 k-mesh, bands at 83 k-points, spin-polarised): 1.7 min on 16 vCPUs (Intel Xeon).", "Together these used 10 vCPU-hours."]}}